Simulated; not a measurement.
{"formula": "NaPuVBr6", "space_group": "P-31c", "property": "magnetic ground state among collinear orders", "method": {"name": "r²SCAN+U (U = 1 eV on Pu and 1 eV on V)", "program": "dft", "known_error": "On oxides and halides with a U in our tests, it told rightly whether a magnet has a net moment or is an antiferromagnet in 158 of 184, missed measured ordered moments by 0.3 μB on average, and gave an order to 10 of 11 that really have none."}, "notes": ["The moments are spins alone, and a site's is that within a sphere whose radius is about 0.4 of its atom's shortest bond.", "The values with spin–orbit coupling rest on a further run, with no atom moved and the spins started along c. All the others leave it out. A small change in an actinide's spin doesn't show that the coupling matters little.", "The moments on plutonium are the spins alone, without the orbital moment, which opposes the spin and is usually as large or larger. The real moments on plutonium, and their order, may be quite different, or they may vanish. With five 5f electrons plutonium's real moment is about 1 μB at most, and with six it is zero, so a larger spin here doesn't mean a larger real moment.", "In our tests on five chlorides and bromides, the gap in r²SCAN with a U was up to 1.5 eV too narrow."], "caution": "Some of these results are doubtful; see the notes after them.", "structure": {"cell": {"a": 7.063, "c": 13.06}, "sites": [["Na", "2b", 0, 0, 0], ["Pu", "2c", "1/3", "2/3", 0.25], ["V", "2d", "2/3", "1/3", 0.25], ["Br", "12i", 0.0241, 0.3628, 0.6303]], "relaxed_in": "r²SCAN+U (U = 1 eV on Pu and 1 eV on V)", "starting_structure": "a calculated one from the Alexandria database"}, "values": {"magnetic_order": "antiferromagnetic", "kind_of_order_is_decided_in_this_method": true, "net_moment_μB_per_formula_unit": 0.0, "site_moments_μB": {"Pu": [4.81, -4.81], "V": [2.6, -2.6]}, "with_spin_orbit": {"sizes_of_spin_moments_μB": {"Pu": 4.65, "V": 2.6}}, "without_it_on_the_same_k_points": {"sizes_of_spin_moments_μB": {"Pu": 4.81, "V": 2.6}}, "list_of_orders": [{"order": "the ground state's order (spins opposed in none of the Pu–V pairs at 4.06 Å, all at 4.09 Å and none at 6.53 Å)", "energy_meV_per_magnetic_atom": -0.5}, {"order": "spins opposed in none of the Pu–V pairs at 4.06 Å, all at 4.09 Å and half at 6.53 Å", "energy_meV_per_magnetic_atom": -0.5}, {"order": "spins opposed in none of the Pu–V pairs at 4.06 Å, all at 4.09 Å and all at 6.53 Å", "energy_meV_per_magnetic_atom": -0.5}, {"order": "spins opposed in none of the Pu–V pairs at 4.06 Å, half at 4.09 Å and all at 6.53 Å", "energy_meV_per_magnetic_atom": -0.5}, {"order": "parallel spins", "energy_meV_per_magnetic_atom": 0}, {"order": "spins opposed in all of the Pu–V pairs at 4.06 Å, half at 4.09 Å and none at 6.53 Å", "energy_meV_per_magnetic_atom": 1.6}, {"order": "Pu opposed to V (spins opposed in all of the Pu–V pairs at 4.06 Å, all at 4.09 Å and all at 6.53 Å)", "energy_meV_per_magnetic_atom": 1.8}]}, "ground_state": {"method": "r²SCAN+U", "program": "dft", "energy_above_hull_meV_per_atom": 17}, "notes_on_the_results": {"notes": ["By their coarse meshes of k-points, the list's energies can be several meV off.", "Spins are opposed in 2/3 of the Pu–V pairs at 4.08 Å. The spins form alternating (110) layers, 3.5 Å apart.", "This is the lowest state found from 19 collinear starts. The list's distances and energies, per Pu or V atom, are from rougher runs with fewer k-points, on the structure relaxed from parallel spins. With the full k-points, and relaxed only where that promised a gain, this state lies 0.5 meV per Pu or V atom below parallel spins. Relaxing this order promised next to no gain, so its structure is the one to which the parallel start relaxed. The list leaves out further states, from −0.4 up.", "An order of the f orbitals strains the crystal by up to 0.3%, which is averaged out in the structure that is given. Before that averaging, Pu has 6 Br (4 at 2.88 and 2 at 2.90 Å).", "The electrons with a U may settle in several states, and this is the lowest that a search found in this cell. The orbitals with a U have less symmetry than the starting structure, and the atoms were free to follow. A run that starts from free atoms' orbitals, with high parallel spins, ends instead in another insulating state. That lies 11 meV per atom above the lowest state that a search of the orbitals finds, with both on a starting guess that a learned potential had relaxed and DFT hadn't.", "The ground state's band edges weren't searched for again with spin–orbit coupling, so its gap with that may be too wide."]}}